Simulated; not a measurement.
{"formula": "ScNb3Se6", "space_group": "P6_3/mcm", "property": "relaxed structure and formation energy", "method": {"name": "r²SCAN", "program": "dft", "known_error": "On compounds other than oxides and halides in our tests, it missed measured formation enthalpies by 0.06 eV per atom and volumes by 1.6% on average. Its competing phases and elements may have used any of our builds. Put on one zero, their energies agreed within 0.13 meV per atom in nine of ten, but about one magnetic run in fifty ended in another state."}, "notes": ["A learned potential took the relaxation's first steps, and DFT finished it. No distortion of lower symmetry was looked for, except any that an order of spins or orbitals brings, so the crystal may be unstable against one.", "The hull is built from a list of measured and predicted phases of these elements, in the same method. Most of those were relaxed by a learned potential and then loosely by DFT, which in a few left the potential's cell as it was.", "In our tests the cohesive energies of 22 transition metals missed by 0.4 eV per atom on average, and a compound carries its elements' errors in proportion.", "A label such as Nb1 counts that element's sites, in the structure's order.", "Our list of phases has no other structure of this formula, so none was compared."], "caution": "Some of these results are doubtful; see the notes after them.", "structure": {"cell": {"a": 6.058, "c": 13.513}, "sites": [["Sc", "2b", 0, 0, 0], ["Nb", "2a", 0, 0, 0.25], ["Nb", "4c", "1/3", "2/3", 0.25], ["Se", "12k", 0.338, 0, 0.1267]], "relaxed_in": "r²SCAN", "before_relaxation": {"source": "a guess, made by putting other elements into another crystal's structure, and relaxing or resizing it with learned potentials", "space_group": "P6_3/mcm", "cell": {"a": 6.092, "c": 13.539}, "sites": [["Sc", "2b", 0, 0, 0], ["Nb", "2a", 0, 0, 0.25], ["Nb", "4c", "1/3", "2/3", 0.25], ["Se", "12k", 0.3378, 0, 0.1272]]}}, "values": {"formation_energy_eV_per_atom": -1.301, "energy_above_hull_meV_per_atom": 0, "cohesive_energy_eV_per_atom": 5.15, "band_gap_eV": 0.16, "gap_is_direct": false, "least_direct_gap_eV": 0.54, "density_g_per_cm3": 6.17, "volume_Å3_per_atom": 21.48, "magnetic_order": "none", "dimensions_of_bonding": 3, "is_polar": false, "nearest_neighbours_Å": {"Nb–Se": 2.61, "Sc–Se": 2.67}, "neighbours": {"Sc": "6 Se at 2.67 Å and 2 Nb at 3.38 Å [ScSe₆ octahedron, angles 83 to 97°]", "Nb1": "6 Se at 2.64 Å, 2 Sc at 3.38 Å and 6 Nb at 3.50 Å [NbSe₆ trigonal prism]", "Nb2": "6 Se at 2.61 Å and 6 Nb at 3.50 Å [NbSe₆ trigonal prism]", "Se": "3 Nb (2 at 2.61 and 1 at 2.64 Å) and 1 Sc at 2.67 Å"}, "lowest_mixture_of_other_formulas": [{"formula": "Nb5Se8", "space_group": "P6_3/mmc", "share_of_atoms": 0.487, "formation_energy_eV_per_atom": -1.043, "structure_is_by_analogy": true}, {"formula": "Nb3Se4", "space_group": "P6_3/m", "share_of_atoms": 0.263, "formation_energy_eV_per_atom": -1.028, "structure_is_from": "the Materials Project"}, {"formula": "Sc2Se3", "space_group": "Fddd", "share_of_atoms": 0.25, "formation_energy_eV_per_atom": -1.97, "structure_is_from": "the Materials Project"}], "energy_above_that_mixture_meV_per_atom": -30}, "notes_on_the_results": {"notes": ["With a gap as narrow as this crystal's, r²SCAN can put the wrong valley lowest, as it does in Ge.", "Through its 6 Se, Sc shares faces with 2 Nb, and corners with 12 Nb. Through its 6 Se, Nb1 shares faces with 2 Sc, and edges with 6 Nb. Through its 6 Se, Nb2 shares edges with 6 Nb, and corners with 6 Sc.", "The formation energy is relative to hcp Sc (ferromagnetic in r²SCAN, unlike the real metal; the moments lower that metal by about 40 meV per Sc atom), bcc Nb and trigonal Se.", "The relaxed crystal is itself among the listed phases, one built by analogy with a form of SnNb₃S₆.", "No moments survive from a start with parallel spins.", "The band gap is indirect, from Γ to M. The least direct gap lies at Γ.", "In r²SCAN, a gap as narrow as this crystal's is often half the real one, or less."]}, "run_times": {"relaxation_and_ground_state": ["The learned potential PET-MAD, first guess at the structure, which DFT may not use (20 atoms): 15 s on 4 vCPUs (AMD EPYC).", "r²SCAN single point, 5 runs (20 atoms): from 10 s (32 k-points, light settings) to 33 s (144 k-points) on 4 vCPUs (Intel Xeon), summing to 1.7 min.", "r²SCAN relaxation (20 atoms, 75 k-points, 5 steps): 8 s on 16 vCPUs (AMD EPYC).", "r²SCAN single point with band energies, 2 runs (20 atoms, 75 k-points): 9 s (bands at 45 k-points) and 10 s (bands at 18 k-points) on 16 vCPUs (AMD EPYC).", "Together these used 15 vCPU-minutes."]}}